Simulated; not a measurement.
{"material": "amorphous SiO₂/largely crystalline HfO₂ with an oxide layer of Mg", "family": "dipole layers between amorphous silica and largely crystalline hafnia", "design": {"dopant": "Mg", "codopant": null, "share": 50}, "added_cations_1e14_per_cm2": {"Mg": 7.26}, "method": "Learned potentials made this structure. NEP89 quenched the two films, and PET-MAD relaxed them, and then, with every mass set to 25 u, melted the middle of the stack at 5000 K, held it at 3200 K for 4.5 ps, cooled it to 1400 K in 9 ps and then to 100 K, and relaxed it. r²SCAN at 500 eV (PAW, Γ point, dipole correction) then relaxed it for up to 12 steps, towards 0.12 eV/Å. Atoms tagged 0 stayed where the potentials put them, and those tagged 2 moved as one body. A threshold shift is the vacuum step of a blank, which is the same stack with a layer of HfO₂, less this stack's.", "check_against_measurements": "This method missed its check: for six elements, differences between mean shifts were 0.32 V off, where 0.25 was allowed and predicting no change gives 0.44. That supports a large change's direction, and not its size. The other quantities are unchecked.", "limits": "There is no silicon channel, gate metal or fixed charge, and the layer was put at the interface by hand. The potentials have no explicit long-range electrostatics. PET-MAD's energies favour large dipoles more than r²SCAN's do, so it probably exaggerates differences between layers. The slab's free faces can set its gap.", "note": "This is one small glass. Its step scatters by about 0.8 V from glass to glass, so only the mean of many is a prediction. A state's shares are as the DFT code divides it among the atoms, and another division would give other shares.", "caution": "Some of these results are doubtful; see the notes after them.", "zero_of_the_shifts": "The blank only adds HfO₂ to HfO₂, which should shift nothing, yet its vacuum step lies 0.26 ± 0.05 V from that of the stack with no layer, for an unknown cause. So the zero of these shifts is unsure by about that much, and those from the blank were mostly more negative than the measured ones.", "threshold_shift_of_all_cells_V": {"mean": -0.404, "standard_error": 0.085, "cells": 128, "mean_from_the_stack_with_no_layer": -0.139}, "r2SCAN": {"vacuum_step_hafnia_less_silica_eV": -0.901, "slab_gap_eV": 4.15, "highest_filled_state_shares": {"O": 0.95, "Si": 0.0, "Hf": 0.04, "Mg": 0.01}, "lowest_empty_state_shares": {"O": 0.4, "Si": 0.0, "Hf": 0.59, "Mg": 0.0}, "threshold_shift_V": -0.516, "largest_force_left_eV_per_angstrom": 0.132, "dopants": {"Mg": {"effective_coordination_number": 4.25, "oxygen_bond_angstrom": 2.015, "share_of_its_oxygens_on_Si": 0.68, "share_of_its_oxygens_on_Hf": 0.46}}, "Si_O_Si_bridges": 40, "oxygens_on_one_Si": 16, "O_O_bonds": 0}, "structure_from_the_learned_potentials": {"cell_angstrom": [10.5, 10.5, 28.0], "elements": "O O O O O O Si O O O O O Si Si O O Si O O Si O O Si Si O O O Si O Si Si O O O O O Si O O O Si O O Si Si Si O Si Si Si Si Si O O Si Si O O O O O Si O O Si O O O O O O O Hf O Hf Hf O Hf Hf Hf O Hf O O O O O O O Hf Hf O Hf Hf O O O O Hf O O O Hf O O O O Hf O O O O O Hf O O O Hf Hf Hf O Hf O O O Hf Hf O O O O O O O O O O Hf Hf O O O Hf O O Mg O Mg Mg O Mg O O O O O Mg Mg Mg Mg", "tags": "1101110100001111010000111111010101100110101000101111100111111001100000012111212122221221212121112122112121121112211121111222212211221222212111221111111111111111", "positions_angstrom": [[1.285, 5.043, 15.256], [10.383, 0.99, 12.801], [5.738, 10.232, 6.227], [6.993, 3.134, 14.102], [2.306, 5.329, 10.551], [4.396, 2.284, 10.332], [6.43, 6.566, 7.456], [1.502, 3.007, 12.025], [1.25, 0.537, 7.341], [0.655, 1.933, 5.22], [3.642, 8.702, 6.666], [6.142, 5.999, 8.977], [7.099, 1.768, 14.933], [5.242, 6.974, 9.928], [10.069, 1.29, 9.004], [7.68, 9.621, 11.861], [0.728, 7.141, 7.857], [2.215, 1.927, 9.378], [9.621, 7.134, 5.31], [8.644, 1.46, 8.195], [10.139, 5.967, 7.614], [3.02, 0.403, 5.548], [4.585, 6.401, 12.949], [0.728, 10.392, 13.647], [10.274, 3.286, 13.953], [6.966, 1.621, 11.557], [9.018, 8.067, 10.362], [2.121, 6.43, 11.644], [0.461, 9.756, 5.115], [7.63, 8.137, 11.263], [0.999, 1.764, 8.377], [4.821, 6.319, 11.322], [2.16, 6.698, 7.204], [0.922, 7.437, 9.404], [0.488, 6.931, 11.855], [4.944, 6.432, 6.741], [1.363, 0.512, 5.724], [7.849, 2.472, 9.231], [7.84, 7.055, 12.435], [7.773, 0.113, 7.969], [3.685, 1.089, 9.553], [8.379, 9.39, 5.798], [9.363, 2.922, 11.41], [7.14, 9.61, 6.855], [4.124, 10.233, 6.605], [3.674, 7.267, 7.376], [7.061, 4.119, 11.412], [10.28, 2.947, 6.205], [0.088, 8.023, 10.63], [10.235, 4.656, 14.906], [2.353, 9.486, 11.44], [7.83, 2.832, 10.839], [3.48, 10.096, 15.681], [0.056, 8.493, 7.261], [9.87, 8.713, 5.808], [6.879, 0.322, 12.517], [0.778, 9.458, 10.979], [2.794, 7.944, 11.509], [5.402, 5.123, 13.47], [10.425, 6.4, 17.296], [0.019, 9.006, 13.842], [9.252, 5.818, 6.258], [8.962, 2.128, 6.743], [6.288, 8.145, 10.358], [0.061, 2.572, 12.436], [9.746, 4.379, 5.614], [3.961, 7.389, 8.972], [6.796, 8.162, 7.519], [7.65, 5.815, 6.663], [4.055, 0.388, 8.098], [0.745, 3.134, 7.52], [3.329, 10.3, 10.482], [5.195, 6.606, 21.355], [8.772, 3.971, 18.872], [4.015, 0.832, 14.119], [8.559, 5.421, 17.543], [5.194, 2.722, 22.828], [6.847, 8.242, 18.52], [3.445, 4.018, 22.458], [1.802, 0.298, 16.946], [1.695, 2.723, 22.831], [6.946, 9.27, 22.456], [10.445, 0.24, 21.07], [6.945, 2.769, 20.874], [1.8, 7.008, 19.1], [5.198, 7.975, 22.826], [5.195, 10.415, 22.88], [3.158, 10.008, 18.245], [3.443, 2.768, 20.873], [3.656, 8.215, 18.838], [3.445, 9.269, 22.456], [6.981, 6.635, 17.058], [6.943, 4.019, 22.458], [10.432, 2.75, 18.777], [5.594, 1.234, 15.469], [9.56, 4.076, 16.271], [3.445, 0.241, 21.066], [8.661, 9.105, 18.257], [8.693, 6.605, 21.356], [10.448, 8.019, 20.87], [3.884, 2.691, 13.591], [8.256, 1.684, 16.049], [10.445, 9.266, 22.457], [8.792, 1.504, 19.268], [3.446, 5.491, 21.069], [5.268, 6.82, 19.1], [5.056, 1.944, 19.154], [1.695, 6.605, 21.354], [3.747, 4.991, 15.999], [0.059, 1.432, 17.26], [4.769, 7.707, 13.809], [8.696, 7.974, 22.827], [8.695, 10.416, 22.885], [7.042, 2.585, 18.777], [6.834, 0.841, 17.876], [1.658, 1.637, 19.282], [10.446, 2.766, 20.876], [4.985, 0.279, 17.429], [10.354, 7.93, 18.634], [3.229, 2.876, 18.751], [5.761, 8.971, 16.832], [5.196, 1.356, 21.355], [3.446, 8.018, 20.871], [1.695, 5.164, 22.881], [5.195, 5.165, 22.883], [5.159, 5.563, 17.31], [1.695, 1.355, 21.358], [8.696, 2.724, 22.831], [9.247, 5.708, 14.22], [3.741, 4.778, 18.484], [8.691, 5.164, 22.884], [6.944, 5.491, 21.068], [6.546, 4.119, 17.556], [6.949, 8.019, 20.87], [1.695, 7.973, 22.825], [6.948, 0.243, 21.068], [1.696, 10.414, 22.883], [2.05, 5.65, 17.179], [10.444, 4.019, 22.46], [3.529, 7.226, 17.039], [5.339, 9.438, 19.198], [8.615, 6.73, 19.185], [8.697, 1.356, 21.359], [10.443, 5.491, 21.07], [1.101, 0.729, 15.008], [9.599, 7.407, 13.387], [1.395, 4.016, 18.169], [4.414, 8.33, 15.545], [2.745, 3.473, 10.67], [3.32, 1.816, 17.074], [5.605, 3.268, 12.593], [2.918, 5.932, 13.03], [5.289, 0.136, 12.829], [7.607, 0.576, 13.923], [2.293, 10.252, 12.927], [0.755, 9.21, 17.462], [7.453, 5.142, 13.132], [8.728, 0.402, 17.543], [3.073, 4.352, 14.294], [10.039, 2.034, 15.473]]}, "structure_after_r2SCAN": {"cell_angstrom": [10.5, 10.5, 28.0], "elements": "O O O O O O Si O O O O O Si Si O O Si O O Si O O Si Si O O O Si O Si Si O O O O O Si O O O Si O O Si Si Si O Si Si Si Si Si O O Si Si O O O O O Si O O Si O O O O O O O Hf O Hf Hf O Hf Hf Hf O Hf O O O O O O O Hf Hf O Hf Hf O O O O Hf O O O Hf O O O O Hf O O O O O Hf O O O Hf Hf Hf O Hf O O O Hf Hf O O O O O O O O O O Hf Hf O O O Hf O O Mg O Mg Mg O Mg O O O O O Mg Mg Mg Mg", "tags": "1101110100001111010000111111010101100110101000101111100111111001100000012111212122221221212121112122112121121112211121111222212211221222212111221111111111111111", "positions_angstrom": [[1.007, 4.579, 15.13], [10.437, 0.756, 12.539], [5.738, 10.232, 6.227], [6.64, 2.783, 14.286], [2.218, 5.104, 10.43], [4.351, 2.067, 10.5], [6.43, 6.566, 7.456], [1.459, 3.023, 12.32], [1.25, 0.537, 7.341], [0.655, 1.933, 5.22], [3.642, 8.702, 6.666], [6.142, 5.999, 8.977], [6.801, 1.476, 15.164], [5.208, 6.92, 9.945], [10.07, 1.284, 8.99], [7.752, 9.25, 12.248], [0.728, 7.141, 7.857], [2.192, 1.848, 9.426], [9.621, 7.134, 5.31], [8.644, 1.46, 8.195], [10.139, 5.967, 7.614], [3.02, 0.403, 5.548], [4.463, 6.107, 12.885], [0.619, 10.117, 13.494], [9.923, 2.841, 13.918], [7.376, 1.218, 11.586], [8.936, 7.949, 10.362], [2.031, 6.19, 11.544], [0.461, 9.756, 5.115], [7.592, 7.942, 11.33], [0.999, 1.764, 8.377], [4.758, 6.138, 11.26], [2.16, 6.698, 7.204], [0.89, 7.328, 9.41], [0.403, 6.679, 11.781], [4.944, 6.432, 6.741], [1.363, 0.512, 5.724], [7.82, 2.407, 9.249], [7.799, 6.71, 12.327], [7.773, 0.113, 7.969], [3.647, 0.955, 9.595], [8.379, 9.39, 5.798], [9.469, 2.862, 11.301], [7.14, 9.61, 6.855], [4.124, 10.233, 6.605], [3.674, 7.267, 7.376], [6.982, 3.73, 11.535], [10.28, 2.947, 6.205], [0.005, 7.846, 10.632], [9.951, 4.22, 14.852], [2.287, 9.255, 11.37], [7.9, 2.6, 10.879], [3.187, 9.617, 15.529], [0.056, 8.493, 7.261], [9.87, 8.713, 5.808], [7.075, 0.111, 12.711], [0.714, 9.274, 10.944], [2.706, 7.71, 11.458], [5.316, 4.853, 13.383], [10.144, 5.803, 17.189], [-0.098, 8.721, 13.621], [9.252, 5.818, 6.258], [8.962, 2.128, 6.743], [6.224, 8.092, 10.466], [0.012, 2.377, 12.434], [9.746, 4.379, 5.614], [3.961, 7.389, 8.972], [6.796, 8.162, 7.519], [7.65, 5.815, 6.663], [4.055, 0.388, 8.098], [0.745, 3.134, 7.52], [3.245, 10.104, 10.417], [4.944, 5.944, 21.231], [8.5, 3.305, 18.764], [3.942, 0.421, 14.096], [8.232, 4.812, 17.5], [4.943, 2.06, 22.704], [6.532, 7.663, 18.441], [3.193, 3.356, 22.334], [1.512, -0.246, 16.837], [1.444, 2.06, 22.707], [6.695, 8.607, 22.332], [10.194, -0.423, 20.946], [6.693, 2.106, 20.75], [1.538, 6.372, 18.983], [4.946, 7.312, 22.702], [4.943, 9.752, 22.756], [2.851, 9.361, 18.106], [3.192, 2.105, 20.75], [3.38, 7.576, 18.716], [3.194, 8.606, 22.332], [6.707, 6.051, 16.957], [6.691, 3.356, 22.334], [10.166, 2.124, 18.67], [5.378, 0.738, 15.568], [9.268, 3.579, 16.164], [3.194, -0.422, 20.943], [8.392, 8.405, 18.154], [8.442, 5.942, 21.232], [10.197, 7.357, 20.746], [3.74, 2.261, 13.584], [7.787, 1.496, 16.447], [10.194, 8.604, 22.333], [8.566, 0.833, 19.169], [3.195, 4.829, 20.945], [4.995, 6.191, 18.965], [4.814, 1.316, 18.987], [1.443, 5.942, 21.23], [3.458, 4.399, 15.819], [-0.285, 0.83, 17.118], [4.6, 7.428, 13.729], [8.444, 7.311, 22.703], [8.443, 9.753, 22.761], [6.831, 1.871, 18.558], [6.594, -0.039, 17.9], [1.396, 0.985, 19.129], [10.195, 2.104, 20.752], [4.683, -0.335, 17.427], [10.1, 7.299, 18.515], [2.963, 2.288, 18.646], [5.334, 8.316, 16.813], [4.945, 0.693, 21.232], [3.195, 7.355, 20.748], [1.443, 4.502, 22.758], [4.943, 4.502, 22.759], [4.885, 4.958, 17.132], [1.444, 0.692, 21.234], [8.445, 2.061, 22.707], [9.044, 5.337, 14.158], [3.45, 4.188, 18.311], [8.44, 4.502, 22.76], [6.692, 4.828, 20.945], [6.246, 3.543, 17.52], [6.697, 7.357, 20.747], [1.443, 7.31, 22.701], [6.696, -0.42, 20.944], [1.445, 9.752, 22.76], [1.787, 5.037, 17.07], [10.193, 3.356, 22.336], [3.192, 6.618, 16.901], [5.002, 8.808, 19.191], [8.374, 6.073, 19.104], [8.446, 0.694, 21.235], [10.191, 4.828, 20.946], [0.807, 0.378, 14.914], [9.536, 7.035, 13.349], [1.128, 3.37, 18.039], [4.004, 7.813, 15.476], [2.682, 3.289, 10.802], [3.048, 1.229, 16.991], [5.462, 2.942, 12.68], [2.813, 5.615, 12.913], [5.46, 0.032, 12.911], [7.723, 0.448, 14.193], [2.238, 9.98, 12.87], [0.437, 8.666, 17.366], [7.312, 4.94, 13.068], [8.519, -0.294, 17.534], [2.643, 3.86, 14.078], [9.56, 1.534, 15.405]]}, "notes_on_the_results": {"known_limit": "The melt's height was fixed by an assumed volume for each oxide, mostly near its crystal's, so the added thickness largely repeats that input, and says little about which volumes suit a glass. Also, the blank's own HfO₂ opens about two Si–O–Si bridges a cell, and leaves about four more oxygens on one Si, so a gain in bridges against the blank needn't mean that a layer makes any. "}, "run_times": ["melt and quench of 2 cells with the learned potential PET-MAD, 64 runs (160 atoms): 1,959 to 4,689 s each on 4 vCPUs (AMD EPYC, Intel Xeon).", "r²SCAN relaxation, 128 runs (160 atoms): 95 to 532 s each on 16 vCPUs (AMD EPYC, Intel Xeon).", "HSE06 single point, 4 runs (160 atoms): 400 to 609 s each on 16 vCPUs (AMD EPYC, Intel Xeon)."]}